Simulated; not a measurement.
{"property": "how strain changes a hop's barrier", "host": "4H-SiC", "formula": "SiC", "defect": "an interstitial Ru", "symbol": "Ru_i", "method": "Plane-wave PAW DFT, in a supercell of 160 sites with one k-point away from Γ, Gaussian smearing of 0.01 eV and no symmetry, at 0 K and without vibrations, dispersion or spin–orbit coupling. The starts are the lowest form and the highest saddle of the lowest path for long-range travel that a search with elastic bands had found in r²SCAN, without strain and with an older build. r²SCAN relaxed the atoms to 0.005 eV/Å without strain, and to 0.01 at each strain of the series. The saddle, to twice those forces, came from a minimum-mode search that tested its curvature and order once but not its ends, and was mostly followed by relaxations across that mode and our own Newton steps along it. HSE06 and PBEsol each moved the atoms again, without strain. Each method has its own lattice and elastic constants, and its cutoff's middle is 450 eV in r²SCAN, 390 eV in HSE06 and 390 eV in PBEsol. Each relaxed cell was searched for lower electronic states. A strained one starts from the unstrained structure and magnetic order, so another form may come lower under strain. Dipoles come from the stress less the perfect supercell's, averaged over the defect's own symmetry.", "known_error": "This kind missed its check against measurements. The main methods missed five measured migration volumes, all small, by 93% of their mean size on average. Only one was in a host with a gap, germanium, where r²SCAN has the right sign but over twice the size. No saddle's anisotropy was checked. A migration volume can depend on the supercell's size, mostly in oxides and Ge. In r²SCAN a larger supercell changed 13 of 77 migration volumes by over 10% and 0.5 Å³, with a median of 19% among those. Ten of them were among the 32 in oxides, and two among the five in Ge.", "definitions": "Strain and stress are positive in tension. The conventional cell's a lies along x and its b in the plane of x and y, and tensors are listed as xx, yy, zz, yz, xz and xy. The elastic dipole is minus the formation energy's slope in the strain, with the atoms' chemical potentials fixed. The relaxation volume is that energy's slope in the pressure, where 1 Å³ is 6.24 meV/GPa. It's the crystal's change of volume at a fixed number of sites. An atom's listed neighbours are only its nearest, and may leave out bonds that are over about a tenth longer. The barrier is the saddle's energy over the lowest form's, which needn't lie beside it, and leaves out the defect's formation. The migration dipole is the saddle's less the mean over the lowest form's orientations, and a positive migration volume means that pressure raises the barrier. Under biaxial strain the crystal is a film on the named plane with a free face, and under uniaxial stress a bar along the named direction with free sides, both by linear elasticity. Slopes are for the printed orientation under each equivalent plane or direction. The series takes at each sign the one that lowers the energy most, as if the defect could turn, and does so for the form and the saddle separately, so it gives the easiest copy of this hop, which needn't be enough for long-range travel. The barrier's slopes hold only while a strain splits the lowest form's orientations by less than kT.", "notes": ["Another form lay within 0.15 eV of the lowest, and could fall below it under strain.", "This charge needn't be the stable one at a given Fermi level.", "The series changes the barrier by more than the margin at which the search met another saddle on this path and another path's top. No such rival was strained, so at the larger strains this needn't be the barrier to travel.", "Without strain, one such path runs only within one plane, or any equivalent one, and the search found none as low that spreads further.", "At a biaxial strain of -2% in r²SCAN, the saddle may have changed its form, as an atom moved 0.42 Å and its energy is 204 meV lower than the stresses account for.", "At a biaxial strain of -1% in r²SCAN, the saddle may have changed its form, as an atom moved 0.16 Å and its spin moved."], "host_crystal": {"space_group": "P6_3mc", "a_b_c_Å": {"r²SCAN": [3.078, 3.078, 10.077], "HSE06": [3.073, 3.073, 10.056], "PBEsol": [3.078, 3.078, 10.075]}, "volume_per_atom_Å3": {"r²SCAN": 10.33, "HSE06": 10.28, "PBEsol": 10.33}, "bulk_modulus_GPa": {"r²SCAN": 227, "HSE06": 233, "PBEsol": 222}, "elastic_constants_in_r²SCAN_GPa": {"C11": 524, "C12": 108, "C13": 51, "C33": 573, "C44": 172, "C66": 208}, "band_gap_eV": {"r²SCAN": 2.61, "HSE06": 3.15, "PBEsol": 2.12}, "gap_under_pressure_meV_per_GPa": {"r²SCAN": 2.2, "HSE06": 2.4, "PBEsol": 1.1}}, "lowest_form": {"charge": 0, "net_spin_μB": 0, "structure_in_r²SCAN": {"point_group_within_0.1_Å": "m", "in_words": "One Ru lies between the sites, with 1 C at 1.87 Å, 3 C at 2.15 to 2.28 Å and 6 Si at 2.17 to 2.55 Å. One C has 2 Si at 1.76 to 1.82 Å and 1 Ru at 1.87 Å, and lies 0.55 Å from a site of C, which in the perfect crystal has 4 neighbours at a mean 1.89 Å. The host's other largest moves are Si by 0.30 Å.", "nearest_atoms_Å": ["C -0.81 0.46 0.04", "Ru 0.81 -0.46 -0.04", "Si -2.09 1.20 1.00", "Si -0.54 0.32 -1.75", "C 1.19 -2.55 0.35", "C 2.81 0.25 0.35", "Si -0.45 -1.78 1.15", "Si 1.33 1.28 1.15", "C 1.13 -0.65 -2.29", "Si 2.73 -1.57 1.05", "Si 2.70 0.26 -1.60", "Si 1.13 -2.46 -1.60"]}, "Bader_charges_and_volumes_in_r²SCAN": "Ru -0.89 e and 15.7 Å³; C -1.82 e and 12.9 Å³; the perfect host's C -2.89 e and 16.4 Å³; the perfect host's Si +2.89 e and 4.2 Å³", "elastic_dipole_eV": {"r²SCAN": [25.2, 25.4, 31.7, -0.9, 1.6, 0.2], "HSE06": [24.7, 25.0, 31.1, -0.9, 1.6, 0.2], "PBEsol": [22.8, 23.2, 30.4, -0.9, 1.6, 0.4]}, "relaxation_volume_Å3": {"r²SCAN": 19.4, "HSE06": 18.6, "PBEsol": 18.4}}, "saddle": {"charge": 0, "net_spin_μB": 0, "structure_in_r²SCAN": {"point_group_within_0.1_Å": "1", "in_words": "One Ru lies between the sites, with 2 C at 1.94 to 2.04 Å, 3 Si at 2.13 to 2.25 Å, 1 C at 2.20 Å and 1 Si at 2.73 Å. One Si has 3 C at 1.79 to 1.84 Å and 1 Ru at 2.14 Å, and lies 0.64 Å from a site of Si, which in the perfect crystal has 4 neighbours at a mean 1.89 Å. The host's other largest moves are C by 0.55 Å, Si by 0.41 Å and C by 0.30 Å.", "nearest_atoms_Å": ["Si 0.30 0.92 -0.46", "Ru -0.30 -0.92 0.46", "C 1.91 1.33 -1.14", "C 0.25 0.82 1.37", "C -1.35 1.32 -1.16", "C 0.28 -1.77 -1.19", "Si 0.35 -1.86 2.25", "C -1.38 -2.53 1.50", "Si -1.50 -2.57 -0.51", "Si 1.78 -2.44 -0.41"]}, "Bader_charges_and_volumes_in_r²SCAN": "Ru -0.79 e and 16.0 Å³; Si +2.68 e and 4.8 Å³", "elastic_dipole_eV": {"r²SCAN": [26.1, 51.1, 22.9, -3.1, 2.7, 1.4], "HSE06": [26.1, 50.9, 22.3, -2.8, 2.8, 1.4], "PBEsol": [24.8, 46.2, 22.7, -3.0, 2.7, 1.2]}, "relaxation_volume_Å3": {"r²SCAN": 23.5, "HSE06": 22.8, "PBEsol": 22.5}}, "hop": {"largest_moves_between_its_ends": "Ru by (1.2, -0.9, -0.4) Å", "barrier_eV": {"r²SCAN": 1.61, "HSE06": 1.76, "PBEsol": 1.63}, "migration_dipole_eV": {"r²SCAN": [0.8, 25.8, -8.8, -3.1, 2.7, 1.4], "HSE06": [1.2, 26.0, -8.7, -2.8, 2.8, 1.4], "PBEsol": [1.8, 23.1, -7.6, -3.0, 2.7, 1.2]}, "migration_volume_Å3": {"r²SCAN": 4.1, "HSE06": 4.2, "PBEsol": 4.1}, "slopes_of_the_barrier": {"meV_per_%_of_biaxial_strain": {"(0 0 1)": {"r²SCAN": -281, "HSE06": -290, "PBEsol": -265}}, "meV_per_%_of_strain_under_uniaxial_stress": {"[1 0 0]": {"r²SCAN": 37, "HSE06": 35, "PBEsol": 27}, "[1 1 0]": {"r²SCAN": -202, "HSE06": -205, "PBEsol": -181}, "[0 1 0]": {"r²SCAN": -173, "HSE06": -175, "PBEsol": -157}}}, "classical_rates_with_an_assumed_prefactor_of_1e13_per_s": {"at_400_°C": {"log10_of_hops_per_s": {"r²SCAN": 1.0, "HSE06": -0.2, "PBEsol": 0.8}, "factor_at_1_GPa_of_pressure": {"r²SCAN": 0.64, "HSE06": 0.64, "PBEsol": 0.64}, "range_of_the_methods_in_decades": 1.2}, "at_1000_°C": {"log10_of_hops_per_s": {"r²SCAN": 6.6, "HSE06": 6.0, "PBEsol": 6.5}, "factor_at_1_GPa_of_pressure": {"r²SCAN": 0.79, "HSE06": 0.79, "PBEsol": 0.79}, "range_of_the_methods_in_decades": 0.6}}}, "agreement_of_the_methods": "Each of the defect's volumes and slopes has 3 methods. Of the 7 that aren't close to zero, they agree on every sign, and their range is a median 8% of the largest size.", "series_in_r²SCAN": {"hydrostatic_pressure": {"volume_change_%": [-1.5, 0.0, 1.5], "pressure_GPa": [3.51, 0.0, -3.3], "lowest_form": {"change_in_formation_energy_meV": [419, 0, -404], "mean_distance_from_Ru_to_its_1_nearest_C_Å": [1.867, 1.87, 1.873]}, "saddle": {"change_in_formation_energy_meV": [507, 0, -491], "mean_distance_from_Ru_to_its_2_nearest_C_Å": [1.982, 1.99, 1.998]}, "barrier_eV": [1.694, 1.606, 1.519]}, "biaxial_strain_on_(0 0 1)": {"strain_%": [-2.0, -1.0, 0.0, 1.0, 2.0], "stress_GPa": [-13.58, -6.51, 0.0, 5.98, 11.45], "volume_change_per_unit_strain": 1.82, "lowest_form": {"change_in_formation_energy_meV": [915, 454, 0, -445, -883], "mean_distance_from_Ru_to_its_1_nearest_C_Å": [1.858, 1.864, 1.87, 1.875, 1.88]}, "saddle": {"change_in_formation_energy_meV": [976, 682, 0, -731, -1457], "mean_distance_from_Ru_to_its_2_nearest_C_Å": [2.118, 2.03, 1.99, 1.995, 2.002]}, "barrier_eV": [1.666, 1.834, 1.606, 1.32, 1.031]}, "uniaxial_stress_along_[1 0 0]_unless_another_is_named": {"strain_%": [-1.0, 0.0, 1.0], "stress_GPa": [-5.12, 0.0, 4.86], "volume_change_per_unit_strain": 0.73, "lowest_form": {"direction": ["[1 0 0]", null, "[1 1 0]"], "change_in_formation_energy_meV": [176, 0, -185], "mean_distance_from_Ru_to_its_1_nearest_C_Å": [1.867, 1.87, 1.871]}, "saddle": {"direction": ["[1 0 0]", null, "[1 1 0]"], "change_in_formation_energy_meV": [137, 0, -381], "mean_distance_from_Ru_to_its_2_nearest_C_Å": [1.987, 1.99, 1.991]}, "barrier_eV": [1.566, 1.606, 1.409]}}, "run_times": ["r²SCAN relaxation and search for lower states of the perfect supercell, in the DFT code (160 atoms): 68 s on 8 vCPUs (AMD EPYC).", "r²SCAN relaxation and search for lower states, in the DFT code (161 atoms): 275 s on 8 vCPUs (Intel Xeon).", "r²SCAN relaxations and searches for lower states under strain of the perfect supercell, in the DFT code, 4 runs (160 atoms): 89 to 167 s each on 8 vCPUs (AMD EPYC).", "r²SCAN relaxations and searches for lower states under strain, in the DFT code (161 atoms): 1,227 s on 8 vCPUs (Intel Xeon).", "r²SCAN saddle search and search for lower states, in the DFT code (161 atoms): 953 s on 8 vCPUs (Intel Xeon).", "r²SCAN saddle searches and searches for lower states under strain, in the DFT code (161 atoms): 7,454 s on 8 vCPUs (Intel Xeon).", "HSE06 relaxation and search for lower states of the perfect supercell, in the DFT code (160 atoms): 23 s on one H100.", "HSE06 relaxation and search for lower states, in the DFT code (161 atoms): 20 s on one H200.", "HSE06 saddle search and search for lower states, in the DFT code (161 atoms): 48 s on one H200.", "PBEsol relaxation and search for lower states of the perfect supercell, in the DFT code (160 atoms): 33 s on 8 vCPUs (AMD EPYC).", "PBEsol relaxation and search for lower states, in the DFT code (161 atoms): 120 s on 8 vCPUs (Intel Xeon).", "PBEsol saddle search and search for lower states, in the DFT code (161 atoms): 231 s on 8 vCPUs (Intel Xeon)."]}